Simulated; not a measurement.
{"formula": "MgWO4", "space_group": "P2/c", "property": "relaxed structure and ground state", "method": {"name": "rVV10", "program": "VASP 6.6.1", "in_general": "The crystal is relaxed with density functional theory in VASP, a plane-wave PAW code, using rVV10, a nonlocal van der Waals functional, with spin. DFT starts from a learned potential's guess (PET-MAD or PET-OMat) where that lies near the starting structure, and from the starting structure too where the guess goes far. A few collinear magnetic orders are tried wherever a moment survives, and the relaxation keeps the starting symmetry unless such an order lowers it. All this is at 0 K, for perfectly ordered crystals, without zero-point energy, spin–orbit coupling or a Hubbard U. VASP gives the energies, forces and stresses, and our own optimiser moves the atoms and the cell, with the stress corrected for the finite cutoff."}, "values": {"volume_Å3_per_atom": 11.28, "density_g_per_cm3": 6.68, "formation_energy_eV_per_atom": -2.651, "band_gap_eV": 3.21, "least_direct_gap_eV": 3.28, "magnetic_order": "none"}, "structure": {"cell": {"a": 4.72, "b": 5.752, "c": 4.987, "beta": 90.47}, "sites": [["Mg", "2e", 0, 0.1712, 0.25], ["W", "2f", 0.5, 0.6829, 0.25], ["O", "4g", 0.2419, 0.1217, 0.5987], ["O", "4g", 0.2824, 0.392, 0.064]], "relaxed_in": "rVV10", "starting_structure": "a measured one from the Crystallography Open Database", "before_relaxation": {"space_group": "P2/c", "cell": {"a": 4.695, "b": 5.683, "c": 4.937, "beta": 90.93}, "sites": [["Mg", "2e", 0, 0.175, 0.25], ["W", "2f", 0.5, 0.6818, 0.25], ["O", "4g", 0.245, 0.123, 0.599], ["O", "4g", 0.28, 0.394, 0.065]]}}, "measured": ["Measured at an unlisted temperature: a = 4.695 Å, b = 5.683 Å, c = 4.937 Å and β = 90.93° (Zeitschrift für Kristallographie 207, 193, 1993; COD 9013903). The relaxed volume is 2.8% larger. In the measured cell, the relaxed fractional coordinates put every atom within 0.03 Å of its measured place."], "notes_on_the_results": {"notes": ["Relaxed MgWO₄: space group P2/c, 12 atoms in the primitive cell, 11.28 Å³ per atom, 6.68 g/cm³", "Neighbours: Mg has 6 O (2 at 2.07, 2 at 2.09 and 2 at 2.17 Å) [MgO₆ octahedron, angles 78 to 104°]. W has 6 O (2 at 1.82, 2 at 1.93 and 2 at 2.17 Å) [WO₆ octahedron, uneven bonds, angles 75 to 104°]. O1 has 1 W at 1.82 Å and 2 Mg at 2.09 and 2.17 Å. O2 has 2 W at 1.93 and 2.17 Å and 1 Mg at 2.07 Å. The shortest Mg–Mg distance is 3.18 Å, W–W 3.26 Å and Mg–W 3.52 Å.", "Formation energy: −2.651 eV per atom, from hcp Mg (space group P6_3/mmc), bcc W (space group Im-3m) and O₂ molecules.", "Magnetism: no moments survive from a start with parallel spins.", "Band gap (rVV10): 3.21 eV, indirect, from the zone-boundary point k = (0.5, 0, 0) to the zone-boundary point k = (0, 0.5, 0). The least direct gap is 3.28 eV, at the zone-boundary point k = (0, 0.5, 0). Here k is in the reciprocal axes of the conventional cell."]}, "run_times": {"this_calculation": ["VASP, rVV10 single point, 2 runs (12 atoms): 2.4 min (144 k-points) and 2.7 min (36 k-points, spin-polarised, light settings) on 16 vCPUs (Intel Xeon).", "The learned potential PET-OMat, finite-difference Hessian to precondition DFT's relaxation (12 atoms): 9 s on 4 vCPUs (AMD EPYC).", "VASP, rVV10 relaxation (12 atoms, 36 k-points, 3 steps): 2.0 min on 16 vCPUs (AMD EPYC).", "VASP, rVV10 single point with band energies (12 atoms, 72 k-points, bands at 159 k-points): 3.2 min on 16 vCPUs (AMD EPYC).", "Together these used 2.7 vCPU-hours."]}}